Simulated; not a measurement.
{"formula": "C36H24Cl4N2O8", "space_group": "P-1", "property": "orbital make-up of the electronic states", "method": {"name": "r²SCAN+rVV10, with Löwdin's projections of the states", "program": "our DFT code", "known_error": "In our tests on 61 crystals, our DFT code and VASP agreed within 0.05 eV on a centre and 1 point on a share nine times in ten, but another choice of orbitals often changes a share by 10 to 60% of itself, and typically moves a centre by 0.1 eV, or by 0.3 for an early metal's d and 0.7 for a metal's p."}, "notes": ["Our DFT code projects the states on free atoms' orbitals, made orthogonal by Löwdin's method, and our own script averages over energy, so counts and shares are approximate.", "A shell's centre is the mean energy of the middle 80% of its filled states, over all its element's atoms, and its marks are the means around their 10% and 90% points. Its count includes its share of the bonds, so a formally empty shell has one too.", "Energies are from the valence-band top, and states are counted down to −12 eV. A shell may have gaps between its marks, so its centre is a mean and needn't be a level. Weight in a distant band can pull a mark far out, and the centre too.", "The shares of the highest filled and the lowest empty state are means over any states that are degenerate with them. Those within 0.3 eV can differ, since a flatter band nearby can outweigh that state.", "The rest of the states lies in shells that aren't named, such as most elements' outer s, or in no orbital, as between the atoms.", "The remaining notes are on the crystal's structure and ground state.", "In a crystal of molecules, the gap in r²SCAN+rVV10 was typically 35 to 45% narrower than by G₀W₀ in our tests."], "caution": "Some of these results are doubtful; see the notes after them.", "structure": {"cell": {"a": 7.208, "b": 9.359, "c": 12.421, "alpha": 69.21, "beta": 80.43, "gamma": 80.61}, "sites": [["C", "2i", -0.0004, 0.4397, 0.2761], ["C", "2i", 0.027, 0.5506, 0.1653], ["C", "2i", 0.0823, 0.9652, 0.8992], ["C", "2i", 0.089, 0.9365, 0.1034], ["C", "2i", 0.0976, 0.2924, 0.2902], ["C", "2i", 0.1136, 0.5245, 0.6271], ["C", "2i", 0.142, 0.5185, 0.0741], ["C", "2i", 0.1656, 0.9062, 0.002], ["C", "2i", 0.1881, 0.9123, 0.8017], ["C", "2i", 0.2028, 0.8537, 0.2048], ["C", "2i", 0.2093, 0.2552, 0.1996], ["C", "2i", 0.2298, 0.3693, 0.0918], ["C", "2i", 0.2391, 0.3985, 0.6339], ["C", "2i", 0.3353, 0.4657, 0.4194], ["C", "2i", 0.3475, 0.3665, 0.5342], ["C", "2i", 0.4287, 0.8045, 0.5423], ["C", "2i", 0.4381, 0.4249, 0.3293], ["C", "2i", 0.4738, 0.2311, 0.5514], ["H", "2i", 0.0155, 0.0997, 0.6897], ["H", "2i", 0.0415, 0.3335, 0.8487], ["H", "2i", 0.0944, 0.6096, 0.5423], ["H", "2i", 0.166, 0.607, -0.0097], ["H", "2i", 0.2672, 0.3137, 0.7175], ["H", "2i", 0.2482, 0.5754, 0.3988], ["H", "2i", 0.2969, 0.8314, 0.0036], ["H", "2i", 0.2831, 0.1408, 0.2136], ["H", "2i", 0.3329, 0.9082, 0.5359], ["H", "2i", 0.3784, 0.7417, 0.7229], ["H", "2i", 0.4335, 0.4972, 0.2395], ["H", "2i", 0.4935, 0.1543, 0.6384], ["O", "2i", 0.1205, 0.8371, 0.3103], ["O", "2i", 0.178, 0.9981, 0.6973], ["O", "2i", 0.2866, 0.7843, 0.8307], ["O", "2i", 0.3663, 0.7985, 0.1884], ["N", "2i", 0.4504, 0.7093, 0.6506], ["Cl", "2i", 0.0885, 0.1515, 0.4254], ["Cl", "2i", 0.3674, 0.3229, 0.9787]], "relaxed_in": "r²SCAN+rVV10", "starting_structure": "a measured one from the Crystallography Open Database"}, "values": {"filled_shells": {"C 2p": {"electrons_per_atom": 2.6, "centre_eV": -5.22, "lower_mark_eV": -9.8, "upper_mark_eV": -1.3}, "H 1s": {"electrons_per_atom": 0.7, "centre_eV": -6.41, "lower_mark_eV": -10.3, "upper_mark_eV": -3.6}, "O 2p": {"electrons_per_atom": 4.7, "centre_eV": -3.48, "lower_mark_eV": -8.0, "upper_mark_eV": -0.9}, "N 2p": {"electrons_per_atom": 3.5, "centre_eV": -6.73, "lower_mark_eV": -11.2, "upper_mark_eV": -2.4}, "Cl 3p": {"electrons_per_atom": 5.0, "centre_eV": -3.3, "lower_mark_eV": -6.7, "upper_mark_eV": -1.5}}, "shares_within_0.3_eV_of_the_valence_band_top_percent": {"C 2p": 79, "Cl 3p": 15, "N 2p": 4, "O 2p": 1, "the rest": 1}, "shares_within_0.3_eV_of_the_conduction_band_bottom_percent": {"C 2p": 84, "N 2p": 9, "Cl 3p": 3, "the rest": 3}, "shares_of_the_highest_filled_state_percent": {"C 2p": 80, "Cl 3p": 17, "N 2p": 1, "O 2p": 1, "the rest": 1}, "shares_of_the_lowest_empty_state_percent": {"C 2p": 86, "N 2p": 8, "Cl 3p": 2, "the rest": 3}}, "ground_state": {"method": "r²SCAN+rVV10", "program": "our DFT code", "energy_above_hull_meV_per_atom": 258, "magnetic_order": "none"}, "notes_on_the_results": {"notes": ["What a shell has below the lowest energy that is counted, as in the 2s bands of N, O and F, is left out, so its count can be short. That limit may run through a band here, so the marks and centres of H 1s and N 2p may depend on it.", "The remaining notes are on the crystal's structure and ground state.", "Its volume ends 6% smaller than in the measured structure from which it began. The calculation leaves out thermal and zero-point expansion."]}, "run_times": {"this_property": ["Our DFT code, r²SCAN+rVV10 single point with density of states (74 atoms, 36 k-points, 280-point k-mesh for the density of states): 2.9 min on 16 vCPUs (AMD EPYC)."]}}